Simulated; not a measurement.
{"formula": "Ca5Cr3O12Cl", "space_group": "P6_3", "property": "electric field gradients and quadrupole couplings", "method": {"name": "r²SCAN+U (U = 1 eV on Cr)", "program": "dft", "known_error": "In our tests on 74 crystals, none a known magnet or with a U, 83 quadrupole couplings lay typically 10% from the measured ones, but small ones can be far off, and in four salts with nearly degenerate d orbitals Fe's Mössbauer splittings were mostly 1.6 to 3 times too large."}, "notes": ["The gradients are for atoms at rest. Vzz is the tensor's principal value of largest size. A coupling is the size of eQVzz/h, for the isotope's tabulated quadrupole moment Q (Stone, IAEA, INDC(NDS)-0833, 2021). A site's number counts its element's sites in the structure's order.", "The gradients are those of the magnetic state, whose order, uneven filling of the orbitals or slight distortion can give a site a gradient or an asymmetry that the structure's symmetry forbids. Where it makes a site's atoms differ, the largest is given. An NQR line leaves out the hyperfine field of that order, which would split it.", "The remaining notes are on the crystal's structure and ground state.", "r²SCAN+U can choose the wrong magnetic order, or give one to a crystal that really has none."], "caution": "Some of these results are doubtful; see the notes after them.", "values": {"sites": {"Ca1": {"Vzz_1e21_V_per_m2": -2.54, "asymmetry": 0.0, "isotope": "43Ca", "quadrupole_coupling_size_MHz": 2.51, "highest_NQR_line_MHz": 0.538}, "Ca2": {"Vzz_1e21_V_per_m2": -2.88, "asymmetry": 0.0, "isotope": "43Ca", "quadrupole_coupling_size_MHz": 2.84, "highest_NQR_line_MHz": 0.608}, "Ca3": {"Vzz_1e21_V_per_m2": -2.54, "asymmetry": 0.58, "isotope": "43Ca", "quadrupole_coupling_size_MHz": 2.51, "highest_NQR_line_MHz": 0.519}, "Cr": {"Vzz_1e21_V_per_m2": 8.12, "asymmetry": 0.47, "isotope": "53Cr", "quadrupole_coupling_size_MHz": 29.4, "highest_NQR_line_MHz": 15.2}, "Cl": {"Vzz_1e21_V_per_m2": -4.54, "asymmetry": 0.0, "Vzz_axis": "along c", "isotope": "35Cl", "quadrupole_coupling_size_MHz": 8.98, "highest_NQR_line_MHz": 4.49}, "O1": {"Vzz_1e21_V_per_m2": -4.3, "asymmetry": 0.91, "isotope": "17O", "quadrupole_coupling_size_MHz": 2.66, "highest_NQR_line_MHz": 0.714}, "O2": {"Vzz_1e21_V_per_m2": -4.27, "asymmetry": 0.73, "isotope": "17O", "quadrupole_coupling_size_MHz": 2.64, "highest_NQR_line_MHz": 0.73}, "O3": {"Vzz_1e21_V_per_m2": 5.44, "asymmetry": 0.72, "isotope": "17O", "quadrupole_coupling_size_MHz": 3.37, "highest_NQR_line_MHz": 0.933}, "O4": {"Vzz_1e21_V_per_m2": -4.27, "asymmetry": 0.37, "isotope": "17O", "quadrupole_coupling_size_MHz": 2.64, "highest_NQR_line_MHz": 0.773}}}, "structure": {"cell": {"a": 10.174, "c": 6.709}, "sites": [["Ca", "2b", "1/3", "2/3", 0], ["Ca", "2b", "1/3", "2/3", 0.4986], ["Ca", "6c", 0.0336, 0.2778, 0.75], ["Cr", "6c", 0.0302, 0.6187, 0.7531], ["Cl", "2a", 0, 0, 0.3535], ["O", "6c", 0.0854, 0.7403, 0.5562], ["O", "6c", 0.0933, 0.7363, 0.9525], ["O", "6c", 0.1439, 0.5372, 0.7472], ["O", "6c", 0.1509, 0.5208, 0.2507]], "relaxed_in": "r²SCAN+U (U = 1 eV on Cr)", "starting_structure": "a calculated one from the Materials Project"}, "ground_state": {"method": "r²SCAN+U", "program": "dft", "energy_above_hull_meV_per_atom": 3, "magnetic_order": "ferrimagnetic", "kind_of_order_is_decided_in_this_method": false}, "notes_on_the_results": {"notes": ["By Löwdin's projections, Cl's p orbital along the axis of Vzz holds 1.89 electrons, and the two across it 1.83 each on average. These counts move charge from anions to cations, so they compare only between sites with like neighbours, and to about 0.03 electron. In our tests an imbalance of under 0.2 electron followed the gradient poorly.", "Where the asymmetry is near 1, Vzz's sign and axis say little.", "The remaining notes are on the crystal's structure and ground state.", "The crystal's relaxation began in space group P6_3/m with 42 atoms in the primitive cell, and didn't keep that symmetry.", "The magnetic order is undecided, since the lowest states are too close to rank with confidence.", "The electrons with a U may settle in several states, and this is the lowest that a search found in this cell.", "In our tests on oxides of tetravalent or pentavalent Cr, so narrow a gap in r²SCAN with a U was typically a quarter of HSE06's. So it may be several times too narrow, though the only one that we could set against measurement was too wide."]}, "run_times": {"this_property": ["r²SCAN+U single point with electric field gradients (42 atoms, 72 k-points, spin-polarised): 2.7 min on 16 vCPUs (AMD EPYC).", "r²SCAN+U single point (42 atoms, 72 k-points, spin-polarised): 4.1 min on 16 vCPUs (AMD EPYC).", "Together these used 1.8 vCPU-hours."]}}